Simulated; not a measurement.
{"property": "capture of carriers at a defect's level", "host": "4H-SiC", "formula": "SiC", "space_group": "P6_3mc", "defect": "B on a site of C next to Cl on a site of C", "symbol": "B_C–Cl_C", "level": "(0/-1)", "lies_on": "the hexagonal site of C and the quasi-cubic site of C", "series": ["Capture at the levels of B_C–Cl_C in 4H-SiC", "Capture at the (0/-1) level of B_C in 4H-SiC, alone and with a neighbouring defect", "Capture at the (0/-1) level of Cl_C in 4H-SiC, alone and with a neighbouring defect"], "method": "Every value is calculated by DFT, and not measured, in our plane-wave PAW DFT code. Each is under its method's name: the screened hybrid HSE06; DD-r²SCAN, which is r²SCAN with a share of 1/ε∞ = 0.151 of unscreened exact exchange; the middle-range hybrid HISS; or plain r²SCAN, whose gap is too narrow. The cell has 160 sites, on r²SCAN's lattice, with a shifted 2×2×2 k-mesh and smooth cutoffs centred on 390 eV (HSE06, DD-r²SCAN, HISS and r²SCAN). Each charge's start came from a search of many sites, shapes and spins in r²SCAN and HSE06, on an earlier build. HSE06 relaxed those starts. To find two states that a downhill path joins, one charge's structure is then given the other charge and relaxed. Each method relaxed both states at those spins, and followed each along the line through the minima, with closed shells kept unpolarised. Lower electronic states were searched for at both minima's structures, and not at the other points. The points take a looser SCF tolerance than the default, which moved a test's energy by under 0.2 meV. Where the carrier leaves its orbital on the defect, the difference of the two curves is extended as a straight line. Levels have Kumagai and Oba's correction (Phys. Rev. B 89, 195205), and count from that method's own band edges. The ions beyond the cell are added, as a second vibration that a point charge displaces, to the relaxation energies, Huang–Rhys factors, light, barriers and cross-sections. Cross-sections follow Alkauskas, Yan and Van de Walle (Phys. Rev. B 90, 075202), on each method's anharmonic curves. All take HSE06's electron–phonon coupling with the bands within 26 meV of the edge, uncorrected for the cell's charge, and a point charge's Sommerfeld factor at HSE06's harmonic mean mass. That analysis is by our own code. There is no spin–orbit coupling, dispersion term, vibrational entropy or narrowing of the gap by vibrations.", "lab_check": {"result": "This kind missed most of the marks that were set before it was compared with measurements. Only its levels passed. The figures are HSE06's, mostly for Si, Ge and GaN, and no gate oxide or silicon nitride was checked.", "levels": "Passed in HSE06 and DD-r²SCAN, and missed in the other two. 55 of 57 were found, and missed by 0.13 eV on average (10% of the gap), and by up to 0.67. DD-r²SCAN's missed by 0.13, HISS's by 0.18 and r²SCAN's by 0.28. Differences within a host missed by 0.14 eV, which is 90% of their mean size, though those over 0.2 eV had the right sign in 93% of pairs. The only three in oxides (Ga₂O₃ and ZnO) were all about 0.4 eV too shallow (34 to 71% of their depth). HSE06's gaps of GaN and AlN are 8% too narrow, and the other hybrids' 5 to 16% too wide. Oxides' gaps may be further off.", "relaxation_energies": "Missed. 20 were too large by 0.17 eV on average (53% of the measured mean), as an offset and not a factor, and the other hybrids' were larger still. In GaN about 0.07 eV of that comes from how the measured ones are defined. Changes within a host were good to 28%, and those over 0.1 eV had the right sign in 96% of pairs. Ten phonon energies were 37% too low, largely as they leave out the ions beyond the cell.", "light": "Missed. All 16 energies were too low, by 0.45 eV on average (17%; DD-r²SCAN's missed by 12% and HISS's by 11%) and by up to 1.3 in ZnO, though changes over 0.2 eV within a host all had the right sign. Ten widths in GaN were within 11% on average, but their order was unreliable.", "cross_sections": "Missed badly. 30 of 44 got a value. The 16 that release under three times their relaxation energy were off by a median factor of 10, and by up to 10⁵. The other 14 were off by a median factor of about 6,000, and by up to 10¹⁰ or more, nearly all too low, as were all 7 at attractive centres.", "barriers": "Missed. The cross-sections' own had a value for only 11, which missed by 0.02 eV on average, or as much as their size. Of the 16 classical barriers on the curves, 8 were under 0.1 eV, and the rest were 0.12 to 2.3 eV. So a high barrier or a small cross-section here doesn't show that the real capture is slow."}, "known_error": "A random sample, of 69 levels of 25 defects, was repeated in HSE06 in a cell about twice as large, at one k-point. In gaps over 2 eV the levels moved by 0.3% of the gap on average, the relaxation energies by 1.5% of their mean and the barriers by 5% of theirs. In narrower gaps those were 1.3%, 7% and 27%, the last mostly in a few cases. Cross-sections typically moved under twofold, but at worst by over 10⁵ (in Ge). By the later, fuller set of those repeats, about one in nine distances between the minima, and one in seven Huang–Rhys factors, moved by 10% or more. Searching 26 crossings in all coordinates changed their barriers by about 20% of their mean, and lowered 5 by over 0.1 eV. In a small cell, VASP's HSE06 repeated 172 sums of the two relaxation energies to 0.3% of their mean in the wider gaps, and to 0.5% in the narrower. In one more it ended in another electronic state, and was 55% higher. A barrier that rests on an extended curve is rough. Searching 61 defects again, with three times the random moves, found a lower state at 7 of their 183 stable charges (4%).", "definitions": "Q is the mass-weighted distance along the straight line from the higher charge's minimum (x = 0) to the lower's (x = 1). A charge's relaxation energy is its energy at the other's structure above its own minimum. Its phonon energy is from the cell's curvature along Q about that minimum, and its Huang–Rhys factor counts the phonons in its relaxation. A barrier on the curves is the least classical energy at which the two states meet, with the carrier at its band's edge. Tunnelling or a crossing off the line can make a real activation energy far lower, and a repulsive centre's field adds to it. Marcus's is (released − λ)²/4λ, for the mean relaxation energy λ, where the two are within twofold. A capture is inverted if it releases more than the final charge's relaxation energy. Light's energies are vertical ones, between the level and that band's edge. They're given where they lie in the gap and both charges keep the carrier on the defect, and don't show that it glows. A width is at half height, for a Gaussian. It takes one vibration along the line for all those in the cell, and so is narrower than they would give wherever soft and stiff ones both take part. A cross-section is for direct capture by many phonons alone, into one final structure, and is the coefficient over √(3kT/m), with the density-of-states mass. It leaves out capture through excited or hydrogen-like states, other vibrations, Auger capture and light, so a real one can be far larger. The carrier is taken to be in its band, though many oxides trap holes by themselves. A host's atom between the sites, with an empty site beside it, has sometimes just swung aside by about 1 Å, with its bonds whole. A small v is a vacancy.", "notes_with_values_in_HSE06_unless_they_name_another_method": ["Some of these results are doubtful; see the notes after them."], "band_gap_eV": {"HSE06": 3.14, "DD-r²SCAN": 3.5, "HISS": 3.68, "r²SCAN": 2.61}, "level_above_valence_band_eV": {"HSE06": 2.87, "DD-r²SCAN": 2.94, "HISS": 3.26, "r²SCAN": 2.39}, "distance_between_the_minima_u½Å": {"HSE06": 1.47, "DD-r²SCAN": 1.52, "HISS": 1.54, "r²SCAN": 1.47}, "longest_move_of_an_atom_Å": {"HSE06": 0.25, "DD-r²SCAN": 0.26, "HISS": 0.27, "r²SCAN": 0.25}, "part_of_each_relaxation_energy_from_ions_beyond_the_cell_eV": 0.09, "states": [{"charge": 0, "net_spin_μB": 0, "structure_in_HSE06": "One Cl lies on a 4-fold site of C, with 4 Si at 2.20 to 2.63 Å. One B lies on a 4-fold site of C, with 4 Si at 1.85 to 1.93 Å. Those two atoms are 3.14 Å apart. Of the host's other atoms, these have drawn together: Si–Si from 3.08 to 2.48 Å, Si–Si from 3.08 to 2.46 Å and Si–Si from 3.08 to 2.48 Å.", "relaxation_energy_eV": {"HSE06": 0.73, "DD-r²SCAN": 0.8, "HISS": 0.84, "r²SCAN": 0.68}, "phonon_energy_meV": {"HSE06": 53, "DD-r²SCAN": 54, "HISS": 55, "r²SCAN": 53}, "Huang_Rhys_factor": {"HSE06": 13.0, "DD-r²SCAN": 14.0, "HISS": 14.0, "r²SCAN": 12.0}}, {"charge": -1, "net_spin_μB": 1, "structure_in_HSE06": "One Cl lies on a 4-fold site of C, with 4 Si at 2.19 to 2.63 Å. One B lies on a 4-fold site of C, with 4 Si at 1.86 to 1.92 Å. Those two atoms are 3.15 Å apart. Of the host's other atoms, these have drawn together: Si–Si from 3.08 to 2.48 Å, Si–Si from 3.08 to 2.47 Å and Si–Si from 3.08 to 2.49 Å.", "relaxation_energy_eV": {"HSE06": 0.53, "DD-r²SCAN": 0.64, "HISS": 0.66, "r²SCAN": 0.53}, "phonon_energy_meV": {"HSE06": 47, "DD-r²SCAN": 49, "HISS": 50, "r²SCAN": 47}, "Huang_Rhys_factor": {"HSE06": 10.0, "DD-r²SCAN": 12.0, "HISS": 12.0, "r²SCAN": 10.0}}], "electron_capture": {"reaction": "B_C–Cl_C(0) + e⁻ → B_C–Cl_C(-1)", "centre": "neutral", "energy_released_eV": {"HSE06": 0.27, "DD-r²SCAN": 0.56, "HISS": 0.42, "r²SCAN": 0.22}, "barrier_on_the_curves_eV": {"HSE06": 0.05, "DD-r²SCAN": 0.0, "HISS": 0.03, "r²SCAN": 0.07}, "Marcus's_barrier_eV": {"HSE06": 0.05, "DD-r²SCAN": 0.01, "HISS": 0.04, "r²SCAN": 0.06}, "absorbed_light_that_frees_the_carrier_eV": {"HSE06": 1.0, "DD-r²SCAN": 1.36, "HISS": 1.26, "r²SCAN": 0.9}, "direct_multiphonon_cross_section_at_300_K_cm²": {"HSE06": 9.5e-15, "DD-r²SCAN": 4.3e-14, "HISS": 1.6e-14, "r²SCAN": 4.1e-15}, "its_range_among_the_hybrids_in_decades": 0.7, "in_HSE06": {"coupling_eV_per_u½Å": 0.11, "coupling_taken_at": "B_C–Cl_C(-1)", "Sommerfeld_factor_at_300_K": 1.0, "coefficient_at_300_K_cm³_per_s": 1.9e-07, "cross_section_cm²": {"150 K": 1.2e-14, "450 K": 8.7e-15}, "its_activation_energy_near_300_K_eV": -0.01}}, "hole_capture": {"reaction": "B_C–Cl_C(-1) + h⁺ → B_C–Cl_C(0)", "centre": "attractive", "energy_released_eV": {"HSE06": 2.87, "DD-r²SCAN": 2.94, "HISS": 3.26, "r²SCAN": 2.39}, "barrier_rests_on_an_extended_curve_in": "HSE06, DD-r²SCAN and HISS", "barrier_on_the_curves_eV": {"HSE06": "over 0.6", "DD-r²SCAN": "over 0.6", "HISS": "over 0.6", "r²SCAN": "not found, as the level stops moving"}, "Marcus's_barrier_eV": {"HSE06": 2.0, "DD-r²SCAN": 1.71, "HISS": 2.11, "r²SCAN": 1.31}, "emitted_light_eV": {"HSE06": 2.14, "DD-r²SCAN": 2.14, "HISS": 2.43, "r²SCAN": 1.71}, "its_width_at_0_K_eV": {"HSE06": 0.47, "DD-r²SCAN": 0.49, "HISS": 0.51}, "no_cross_section": "The curves give none."}, "agreement_between_methods": {"the_level_lies": {"in the gap's upper half": "HSE06, DD-r²SCAN, HISS and r²SCAN"}, "the_electron's_capture_is": {"not inverted": "HSE06, DD-r²SCAN, HISS and r²SCAN"}, "the_hole's_capture_is": {"inverted": "HSE06, DD-r²SCAN, HISS and r²SCAN"}, "range_of_λ_among_the_hybrids_as_percent_of_its_mean": 17}, "atoms_in_HSE06": {"orbital_that_takes_the_carrier": "By Löwdin's projections at x = 0.5 and one k-point, which can make like atoms differ, it has 32% on Si5 (mostly p), and 18% on the half of the atoms that is furthest from the defect.", "bonds_and_near_distances_that_change_most_Å_from_0_to_-1": ["Si5–Cl1 2.205 → 2.452", "Si9–Si5 2.864 → 2.639", "Si5–Si8 2.868 → 2.646", "Si5–Si7 2.866 → 2.646", "Si6–Cl1 2.249 → 2.192", "Cl1–Si1 2.292 → 2.248"], "columns": "atom | place at x = 0, in Å from the defect's middle | move to x = 1, in Å | moments at x = 0 and 1, in μB | Bader charges likewise", "nearest_atoms": ["Cl1 | 0.78 0.45 -1.29 | 0.01 -0.01 -0.01 | 0.00 0.02 | -0.92 -0.89", "B1 | -0.78 -0.45 1.29 | -0.01 0.00 0.01 | 0.00 0.00 | -2.86 -2.87", "Si1 | -1.09 -0.64 -0.53 | 0.04 0.02 -0.01 | 0.00 0.00 | 2.63 2.65", "Si2 | 0.79 -1.37 1.90 | 0.00 0.00 0.00 | 0.00 0.00 | 2.72 2.71", "Si3 | -0.79 1.36 1.90 | 0.00 0.00 0.00 | 0.00 0.00 | 2.74 2.73", "Si4 | -2.36 -1.37 1.91 | 0.00 0.00 0.00 | 0.00 0.00 | 2.70 2.70", "Si5 | 0.77 0.44 -3.49 | 0.00 0.00 -0.25 | 0.00 0.26 | 2.85 2.43", "Si6 | 2.59 -0.62 -0.51 | -0.04 0.02 -0.01 | 0.00 0.00 | 2.84 2.85", "Si7 | 0.76 2.24 -5.72 | 0.00 -0.02 0.02 | 0.00 0.07 | 2.86 2.84", "Si8 | 2.32 -0.46 -5.73 | -0.02 0.01 0.02 | 0.00 0.07 | 2.86 2.84", "Si9 | -0.80 -0.46 -5.72 | 0.02 0.01 0.02 | 0.00 0.07 | 2.86 2.84"]}, "curves_in_HSE06": {"columns": "x | Q in u½Å | the cell's energy in eV above its own minimum, of B_C–Cl_C(0) | of B_C–Cl_C(-1). Brackets mark a point that the curve leaves out, as one charge's electrons are changing their state there or before it, and a dash one that wasn't obtained.", "points": ["-1.64 | -2.41 | 2.648 | –", "-1.26 | -1.86 | 1.438 | –", "-0.87 | -1.28 | 0.631 | –", "-0.45 | -0.67 | 0.158 | (0.609)", "0.00 | 0.00 | 0.000 | 0.443", "0.25 | 0.37 | 0.043 | 0.268", "0.50 | 0.73 | 0.167 | 0.127", "0.75 | 1.10 | 0.367 | 0.034", "1.00 | 1.47 | 0.637 | 0.000", "1.52 | 2.23 | (1.226) | 0.168", "1.96 | 2.88 | – | 0.625", "2.40 | 3.53 | – | (0.895)", "3.59 | 5.27 | – | (4.081)"]}, "host_crystal": {"primitive_cell_Å": ["3.0779 0.0000 0.0000", "-1.5390 2.6655 0.0000", "0.0000 0.0000 10.0772"], "supercell_matrix": [[0, 4, 0], [2, -1, -1], [-5, -2, 0]], "nearest_image_Å": 12.3, "means_over_directions_in_r²SCAN": {"optical_permittivity": 6.64, "static_permittivity": 10.0, "mean_longitudinal_optical_phonon_meV": 121}, "masses_of_one_band_and_valley_in_HSE06": {"electron": {"density_of_states": 0.35, "harmonic_mean": 0.34}, "hole": {"density_of_states": 1.6, "harmonic_mean": 0.68}}}, "notes_on_the_results": {"notes_with_values_in_HSE06_unless_they_name_another_method": ["This B_C–Cl_C(0) lies 0.03 eV above the lowest that was found at that charge. The level between the two charges' lowest states is at 2.90 eV from the valence band's edge.", "At the other charge's structure B_C–Cl_C(0) has a lower electronic state than the one whose values are given: by 0.20 eV in HSE06 (net spin 2 μB), 0.33 eV in DD-r²SCAN (net spin 2 μB) and 0.26 eV in r²SCAN (net spin 2 μB).", "In r²SCAN the level stops moving along the line before it reaches the valence band. An excited state, which an extended curve may follow, or other motions could still take it there, so this doesn't show that holes are captured slowly.", "In r²SCAN the curves leave out one or more points at or between the minima, from where the energy or slope breaks from their trend, so barriers beyond that are less sure."]}, "run_times": ["HSE06 relaxation and search for lower electronic states in our DFT code, 3 runs (160 atoms): 23 to 27 s each on one H100.", "HSE06 in our DFT code: both charges' relaxations, the points of both curves, and the searches for lower electronic states (160 atoms): 251 s on one H100.", "HSE06 relaxation of the perfect supercell, and band edges in the primitive cell, in our DFT code (160 atoms): 12 s on one H200.", "HSE06 electron–phonon couplings with the band edges in our DFT code (160 atoms): 95 s on one H100.", "DD-r²SCAN in our DFT code: both charges' relaxations, the points of both curves, and the searches for lower electronic states (160 atoms): 216 s on one H100.", "DD-r²SCAN relaxation of the perfect supercell, and band edges in the primitive cell, in our DFT code (160 atoms): 15 s on one H100.", "HISS in our DFT code: both charges' relaxations, the points of both curves, and the searches for lower electronic states (160 atoms): 207 s on one H100.", "HISS relaxation of the perfect supercell, and band edges in the primitive cell, in our DFT code (160 atoms): 33 s on one H200.", "r²SCAN in our DFT code: both charges' relaxations, the points of both curves, and the searches for lower electronic states (160 atoms): 997 s on 32 vCPUs (Intel Xeon 6975P-C).", "r²SCAN relaxation of the perfect supercell, and band edges in the primitive cell, in our DFT code (160 atoms): 17 s on 32 vCPUs (AMD EPYC)."]}